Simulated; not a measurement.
{"material": "amorphous Sb₃₆Ge₃₀Te₃₄", "nominal_atomic_percent": {"Ge": 30.0, "Sb": 36.0, "Te": 34.0}, "how_its_cells_were_made": "A learned potential (a NEP) cooled 6 melts of about 100 atoms (starting temperature 1200 K) at 0.7 K/ps, under 0.3 GPa, and another, PET-MAD, annealed them. VASP, in r²SCAN+rVV10 without spin, then relaxed each glass's atoms and volume at 0 K. The melts were cooled under a load, which was chosen to bring six trial glasses near their measured densities. So fast a quench leaves more disorder than a real glass has, and the composition may really crystallise or unmix.", "cell": "Number 1 of 6. One cell's values scatter about the glass's.", "atoms_in_the_cell": {"Ge": 30, "Sb": 36, "Te": 34}, "structure": {"method": "A learned potential's quench, last relaxed in r²SCAN+rVV10 by our DFT code.", "cubic_cell_side_angstrom": 14.612, "positions_angstrom": {"Ge": [[12.22, 8.38, 7.59], [12.99, 3.51, 8.7], [1.73, 5.14, 14.01], [9.47, 6.78, 5.47], [8.17, 8.25, 7.02], [7.97, 12.06, 6.24], [10.4, 0.39, 5.9], [11.89, 6.92, 0.75], [4.71, 1.86, 7.02], [3.97, 4.22, 7.26], [3.76, 0.61, 1.05], [0.67, 1.83, 14.2], [7.93, 13.23, 0.46], [12.78, 6.24, 8.83], [13.97, 8.15, 1.46], [3.86, 7.25, 5.63], [8.27, 8.25, 14.11], [2.66, 6.45, 10.64], [6.73, 2.29, 13.0], [5.84, 3.61, 2.24], [10.15, 4.72, 6.6], [9.03, 2.57, 6.14], [13.82, 10.63, 1.23], [8.77, 6.44, 12.39], [10.05, 9.37, 8.2], [7.58, 11.04, 10.83], [9.89, 11.78, 7.79], [0.31, 9.96, 4.97], [11.21, 6.17, 13.07], [3.61, 7.95, 12.4]], "Sb": [[10.19, 2.62, 0.16], [2.14, 12.72, 3.16], [3.23, 8.37, 3.24], [8.66, 5.99, 3.02], [9.66, 3.14, 10.88], [11.3, 11.02, 14.52], [12.57, 7.56, 11.24], [6.41, 14.35, 9.72], [1.77, 2.74, 10.55], [1.83, 8.01, 8.63], [4.44, 8.88, 7.7], [11.98, 0.32, 1.24], [6.35, 6.92, 8.65], [1.16, 8.06, 14.09], [11.94, 11.9, 10.57], [11.89, 7.8, 5.03], [4.23, 0.08, 5.03], [13.98, 10.37, 7.44], [14.24, 1.1, 11.78], [0.55, 12.29, 13.92], [0.35, 0.03, 1.59], [10.23, 12.75, 2.02], [6.2, 8.08, 1.15], [5.35, 10.57, 14.56], [9.37, 13.11, 9.99], [0.51, 7.52, 3.79], [8.17, 10.89, 13.48], [11.94, 3.62, 12.66], [14.22, 9.9, 12.35], [12.14, 12.45, 6.5], [2.24, 10.51, 0.76], [1.21, 12.41, 9.1], [1.37, 14.27, 5.54], [13.87, 11.96, 3.53], [0.3, 1.87, 3.94], [4.83, 6.2, 14.13]], "Te": [[11.98, 1.56, 3.88], [13.35, 13.93, 9.04], [10.09, 9.07, 10.86], [9.04, 0.82, 12.71], [5.79, 5.45, 5.74], [0.42, 5.17, 11.31], [3.17, 5.73, 1.82], [8.24, 14.06, 4.54], [14.28, 3.97, 0.72], [0.75, 2.42, 7.94], [2.02, 10.12, 10.8], [1.89, 5.62, 6.5], [3.76, 0.7, 9.16], [4.39, 4.6, 9.88], [9.99, 8.55, 1.54], [1.85, 13.81, 11.68], [6.1, 12.13, 2.17], [11.17, 10.5, 4.39], [3.57, 2.28, 3.3], [8.19, 3.1, 3.64], [12.1, 13.36, 13.02], [2.81, 10.73, 5.26], [3.22, 2.49, 13.76], [7.11, 2.56, 7.93], [10.1, 5.67, 9.04], [5.45, 12.59, 11.66], [6.01, 8.41, 11.22], [10.93, 1.54, 8.91], [12.66, 4.23, 6.12], [11.19, 4.88, 2.28], [7.96, 4.48, 14.25], [5.8, 12.57, 7.59], [6.45, 1.25, 0.93], [7.17, 9.84, 5.1]]}}, "density": {"method": "The volume that VASP's r²SCAN+rVV10 gave after the learned potential's quench.", "known_error": "It was about 4% under the measured density in 32 chalcogenide glasses and films.", "g_per_cm3": 5.8}, "thermal_conductivity": {"method": "Calculated by the harmonic theory of Allen and Feldman, in r²SCAN+rVV10 without spin, by our plane-wave PAW DFT code. That relaxed the cell's atoms again at its volume, to 0.003 eV/Å, and found its force constants by perturbation theory, at 300 eV and Γ. They were interpolated to 4×4×4 wavevectors. The long-ranged forces of the Born charges are left out in this cell, where the filled and empty levels at that k-point, which may be a defect's, lie within 0.5 eV, and the levels there are smeared by 0.05 eV. A mode's diffusivity sums its couplings to the others by the heat flux, and we gave that sum's delta function a Gaussian's standard deviation of 0.33 meV, which is four spacings of the lower half of the modes. The modes have Bose–Einstein statistics, and the structure is frozen at every temperature. Anharmonicity, the long free paths of sound waves, any electrons' heat and a film's interfaces are left out.", "known_error": "It usually reads low, and it failed its check on changes. For about 35 chalcogenide glasses and films at room temperature, it gave a median of about 0.75 of the measured value, and 0.6 to 1.15 for eight in ten. Most bulk selenides read about 0.7, as did Ge₂Sb₂Te₅, the best-measured film, while one laboratory's films and two Te-rich glasses mostly read high. It followed the changes among bulk Ge–Ga–Se glasses, but among like tellurides it did worse than assuming none. Other temperatures are unchecked, and many such glasses soften or crystallise below 600 K.", "at_300_k_w_per_m_k": 0.172, "along_x_y_and_z_at_300_k_w_per_m_k": [0.152, 0.203, 0.162], "by_temperature_w_per_m_k": {"100 K": 0.16, "150 K": 0.167, "200 K": 0.17, "250 K": 0.172, "300 K": 0.172, "400 K": 0.173, "500 K": 0.173, "600 K": 0.174}}, "run_times": ["r²SCAN+rVV10 relaxation, perturbation theory and Allen–Feldman sums in our DFT code (100 atoms): 956 s on 16 vCPUs (AMD EPYC)."]}